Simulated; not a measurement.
{"formula": "Bi4Ge3O12", "space_group": "I-43d", "property": "vacancy", "of": {"defect": "Bi vacancy", "charge": 0}, "method": {"name": "r²SCAN supercell, relaxed in a fixed cell", "program": "dft", "known_error": "In 25 pure metals the vacancy's energy was 0.3 eV from the measured one on average and up to 1.1 eV off, and five vacancies other than O's in compounds with a gap were 0.2 to 1.1 eV too low; no alloy or metallic compound was checked, and of magnetic compounds only two oxides, whose O vacancies were 0.3 and 0.9 eV too high."}, "notes": ["It is in a supercell of 76 atoms that repeats every 10.5 Å.", "In the compound the chemical potential of Bi is at most its element's, and wherever it is lower, the vacancy costs less by as much.", "Only the neutral defect was calculated, though in a crystal with a gap a charged one may cost less.", "The values leave out spin–orbit coupling.", "The remaining notes are on the crystal's structure and ground state.", "With spin–orbit coupling a gap in r²SCAN is usually too narrow, so it needn't be nearer the real one than the gap without."], "caution": "Some of these results are doubtful; see the notes after them.", "values": {"formation_energy_with_its_atom_put_in_its_element_eV": 8.0, "the_same_with_no_atom_moved_eV": 9.45, "element_as": "rhombohedral Bi (space group R-3m)", "change_of_net_moment_muB": 1.0}, "structure": {"cell": {"a": 10.543}, "sites": [["Bi", "16c", 0.0865, 0.0865, 0.0865], ["Ge", "12a", 0.375, 0, 0.25], ["O", "48e", 0.0383, 0.1237, 0.6804]], "relaxed_in": "r²SCAN", "starting_structure": "a measured one from the Crystallography Open Database"}, "ground_state": {"method": "r²SCAN", "program": "dft", "energy_above_hull_meV_per_atom": 0, "magnetic_order": "none"}, "notes_on_the_results": {"notes": ["Relaxing moves the nearest atoms: 6 O by between 0.10 Å inwards and 0.33 Å outwards. That counts only the distance from the site, and the whole move is up to 1.39 Å. The distances that shorten by 0.4 Å or more, to under 3.6 Å, are 1 O–O from 2.93 to 1.47 Å, 1 Bi–O from 3.62 to 2.85 Å, 1 Bi–O from 3.62 to 3.20 Å, 1 Ge–O from 3.51 to 2.86 Å, 1 Ge–O from 4.44 to 2.89 Å, 1 Bi–O from 4.05 to 3.49 Å and 1 more, which may include new bonds.", "The crystal's gap in r²SCAN is 4.18 eV, and the vacancy leaves 1.0 empty states in it, about 0.7 eV above the valence band, and 2.0 empty states in it, about 3.5 eV above the valence band.", "Many real oxides, nitrides and halides trap a hole on one or two anions beside a cation's vacancy, and a functional without exact exchange tends to spread it. So such a vacancy's empty levels may lie much deeper in the gap, and nothing here shows that it is a shallow acceptor.", "A learned potential (PET-OMat) gave DFT its first guess. It also pushed the atoms around this vacancy to look for other minima, and the lowest that it reached in that way led DFT to the form that counts. Such a search can miss a still lower one. Three further starting structures for DFT had a new bond between two of the vacancy's anions. Those gave no clearly lower form. Also relaxed: the same site from its first guess, 0.26 eV higher (its largest move is O's 0.31 Å); the same site from a starting structure with bonded anions, 0.60 eV higher (its largest move is O's 1.59 Å and its shortest new contact is O–O at 1.48 Å).", "The remaining notes are on the crystal's structure and ground state.", "The ground state's band edges weren't searched for again with spin–orbit coupling, so its gap with that may be too wide.", "Without spin–orbit coupling, a wide gap in r²SCAN of an oxide of Bi is typically within about 10% of the measured edge of absorption."]}, "run_times": {"this_property": ["The learned potential PET-OMat, relaxations of a supercell with a vacancy (75 atoms, 1 defect position): 2.4 min on 16 vCPUs (AMD EPYC).", "r²SCAN relaxation in a fixed cell, 13 runs (4 k-points): from 24 s (75 atoms, 8 steps) to 84 s (75 atoms, spin-polarised, 8 steps) on 16 vCPUs (AMD EPYC), summing to 9.5 min.", "r²SCAN single point, 20 runs (75 atoms, spin-polarised): from 17 s (4 k-points) to 3.2 min (3×3×3 k-mesh) on 16 vCPUs (AMD EPYC), summing to 13 min.", "r²SCAN single point, 2 runs (38 atoms): 14 s (2×2×2 k-mesh) and 25 s (54 k-points) on 4 vCPUs.", "Together these used 6.8 vCPU-hours.", "Its runs, timed or not, include those on the perfect crystal, but not any shared ones behind its element's energy."]}}